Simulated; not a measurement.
{"formula": "Ba3Ni4Ga2", "space_group": "C2/m", "property": "relaxed structure and formation energy", "method": {"name": "r²SCAN", "program": "dft", "known_error": "On alloys and other crystals with few anions or none in our tests, it missed measured formation enthalpies by 0.05 eV per atom and volumes by 1.5% on average. Its competing phases and elements may have used any of our builds. Put on one zero, their energies agreed within 0.13 meV per atom in nine of ten, but about one magnetic run in fifty ended in another state."}, "notes": ["A learned potential took the relaxation's first steps, and DFT finished it. No distortion of lower symmetry was looked for, except any that an order of spins or orbitals brings, so the crystal may be unstable against one.", "The hull is built from a list of measured and predicted phases of these elements, in the same method. Most of those were relaxed by a learned potential and then loosely by DFT, which in a few left the potential's cell as it was.", "In our tests the cohesive energies of 22 transition metals missed by 0.4 eV per atom on average, and a compound carries its elements' errors in proportion.", "The states at the Fermi level are averaged over about 0.1 eV.", "A label such as Ba1 counts that element's sites, in the structure's order.", "The formation energy is relative to bcc Ba, ferromagnetic fcc Ni and α-Ga.", "Our list of phases has no other structure of this formula, so none was compared."], "values": {"formation_energy_eV_per_atom": -0.209, "energy_above_hull_meV_per_atom": 69, "cohesive_energy_eV_per_atom": 3.59, "band_gap_eV": 0.0, "states_at_fermi_level_per_eV_per_atom": 0.64, "unenhanced_sommerfeld_coefficient_mJ_per_K2_per_mol_of_atoms": 1.5, "density_g_per_cm3": 6.21, "volume_Å3_per_atom": 23.36, "magnetic_order": "none", "dimensions_of_bonding": 3, "is_polar": false, "nearest_neighbours_Å": {"Ni–Ni": 2.41, "Ni–Ga": 2.42, "Ba–Ni": 3.09}, "neighbours": {"Ba1": "8 Ni (2 at 3.09, 2 at 3.31 and 4 at 3.48 Å), 6 Ga (4 at 3.67 and 2 at 3.70 Å) and 4 Ba at 4.06 Å", "Ba2": "6 Ni at 3.24 to 3.38 Å, 4 Ga (1 at 3.55, 1 at 3.60 and 2 at 3.71 Å) and 7 Ba at 3.57 to 4.22 Å", "Ni1": "1 Ni at 2.41 Å, 2 Ga at 2.42 Å and 6 Ba at 3.24 to 3.36 Å", "Ni2": "3 Ni (1 at 2.41 and 2 at 2.52 Å), 3 Ga at 2.43 Å and 4 Ba (1 at 3.09, 1 at 3.38 and 2 at 3.48 Å)", "Ga": "5 Ni (2 at 2.42 and 3 at 2.43 Å) and 7 Ba at 3.55 to 3.71 Å"}, "lowest_mixture_of_other_formulas": [{"formula": "Ba2Ni2Ga", "space_group": "R-3m", "share_of_atoms": 0.556, "formation_energy_eV_per_atom": -0.251, "structure_is_from": "Alexandria"}, {"formula": "BaNi2Ga", "space_group": "R-3m", "share_of_atoms": 0.444, "formation_energy_eV_per_atom": -0.313, "structure_is_from": "OQMD"}], "energy_above_that_mixture_meV_per_atom": 69}, "structure": {"cell": {"a": 11.409, "b": 4.215, "c": 8.889, "beta": 100.45}, "sites": [["Ba", "2a", 0, 0, 0], ["Ba", "4i", 0.3843, 0, 0.611], ["Ni", "4i", 0.1158, 0, 0.684], ["Ni", "4i", 0.2536, 0, 0.9234], ["Ga", "4i", 0.3138, 0, 0.1997]], "relaxed_in": "r²SCAN", "before_relaxation": {"source": "a calculated one from the Open Quantum Materials Database", "space_group": "C2/m", "cell": {"a": 11.577, "b": 4.25, "c": 8.867, "beta": 102.06}, "sites": [["Ba", "2a", 0, 0, 0], ["Ba", "4i", 0.3808, 0, 0.6111], ["Ni", "4i", 0.1044, 0, 0.6732], ["Ni", "4i", 0.2521, 0, 0.9201], ["Ga", "4i", 0.3185, 0, 0.2014]]}}, "notes_on_the_results": {"notes": ["No lower state came from starting with parallel or opposed spins."]}, "run_times": {"relaxation_and_ground_state": ["The learned potential PET-OMat, first guess at the structure, which DFT may not use (9 atoms): 9 s on 4 vCPUs (AMD EPYC).", "r²SCAN single point, 3 runs (9 atoms): from 12 s (162 k-points, light settings) to 16 s (192 k-points, light settings) on 4 vCPUs (AMD EPYC), summing to 44 s.", "r²SCAN single point, 9 runs: from 10 s (9 atoms, 162 k-points, spin-polarised, light settings) to 26 s (18 atoms, 96 k-points, spin-polarised, light settings) on 16 vCPUs (AMD EPYC), summing to 2.1 min.", "r²SCAN relaxation (9 atoms, 200 k-points, 6 steps): 15 s on 16 vCPUs (AMD EPYC).", "r²SCAN single point with band energies (9 atoms, 225 k-points, bands at 347 k-points): 19 s on 16 vCPUs (AMD EPYC).", "Together these used 46 vCPU-minutes."]}}